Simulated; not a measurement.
{"what": "the W 4f and S 2p XPS lines at a defect", "defect": "a vacancy of S", "place": "1.5 Å into the monolayer WS₂ from interface 1, monolayer WS₂ under amorphous HfO₂", "stack": "amorphous HfO₂ on monolayer WS₂", "model": "The clean cell has 198 atoms and is 12.7 × 11.0 Å in the plane. It repeats 6 Å of monolayer WS₂ and 13 Å of amorphous HfO₂, with no vacuum. The periodic stack alternates unstrained monolayer WS₂ with amorphous HfO₂, whose outermost O atoms are 11 Å apart, across van der Waals gaps. One S atom has a weak bond of 2.9 Å to an exposed Hf. The oxide's faces have 2.9 hydroxyl groups per nm². The oxide was melted and quenched alone, between flat walls, on the learned potential NEP89, and then annealed on the learned potential PET-MAD, while a restraint kept the film from polarising along the normal. This one was chosen from 8 that r²SCAN+rVV10 relaxed, by their energies, gaps, built-in fields and odd coordinations. It was made with Mo, of which W then replaced all. r²SCAN+rVV10 aged it by keeping whichever of 294 local disturbances lowered it without ordering the glass further, and relaxed its atoms and its period. It is one model of many possible local structures.", "method": "XPS binding energies by ΔSCF in VASP 6.6.1, with plane waves to 420 eV and PAW potentials, in the screened hybrid HSE06, the meta-GGA r²SCAN and the GGA PBEsol, each self-consistent. A binding energy is the total energy with one core electron taken from one atom, less the ground state's, with the atoms held. The valence electrons relax about the hole. The hole is spherical and has no spin, and the other core electrons are frozen, so there are no multiplets, spin–orbit splittings, satellites or widths. The structures were relaxed beforehand in our DFT code's HSE06 with D3(BJ). The runs have the one k-point (¼, ¼, ¼). The electron leaves the cell, and the hole's periodic images are removed by this study's own solution of Komsa and Pasquarello's model, with the layers' calculated optical permittivities. That leaves a lone hole at its nearest interface, with the thick layer on each side going on for ever, and with any layer of under 8.5 Å between them as it is. No layer has free carriers. That model has 0.9 Å of vacuum on each side of the monolayer, which best fitted the calculated potential about holes in such stacks. The defect has the lowest form that a search found near its site, from starts that were built by rule or proposed by learned potentials. It's named as it was built, and its bonds show what it became. Only a few of the added and near atoms have a hole. Most near ones were picked for a bond to an added atom or for the largest change of their potential in our DFT code, so they aren't typical. Each charge has the spin that a search for lower electronic states found in our DFT code, and keeps it with the hole. Of the charges that stayed at the defect, those given are up to three that HSE06 has lowest as the Fermi level crosses the gap of monolayer WS₂, with the one at its top, and the neutral one of a bare O vacancy. None under −4 was tried, and those over +4 only for some impurities and added protons. The defect's own images are removed by that model too, with static permittivities, and its cell is lined up with the clean stack at the far atoms. The PAW files are H, Hf_sv_GW, O, S_GW and W_sv_GW. VASP's warning from BRMIX comes once, as a charged cell's run starts from neutral atoms' densities, and is harmless there. Where mixing didn't settle, a run went on by direct minimisation, and any error from FEXCP is that first try's.", "known_errors": "Against measurements, this study's HSE06 values (r²SCAN's at metals) were off on average by 0.32 eV (28.4%) in 55 shifts of atoms at interfaces or defects (with the right sign in 50 of the 51 of 0.3 eV or more), 0.33 eV (12.1%) in 16 shifts between layers (with the right sign in 16 of the 16 of 0.3 eV or more) and 0.42 eV (42% of a typical shift of 1 eV) in 38 lines counted from another element's or from a metal's Fermi level. Our marks are 25% with nine right signs in ten for each of the first two groups, and 0.5 eV for the third. By those, the first misses. Without GeO₂'s values, whose miss led us to change Ge's PAW file, the first group was 0.29 eV (26.6%) off, and the first misses. 49 more measured values have no calculated one. A measured peak's assignment to a bonding is itself often inferred, and some were measured on another shell, as Ga's and Ge's 3d. Of the shifts in the first two groups, W's 3 were 0.08 eV (22%) off, too small. As a test of the frozen core, HSE06's shifts between gas molecules were set against all-electron ΔSCF in PySCF: W 4f was, in one shift, 0.20 eV (5%) too large; S 2p was, on average over 2 shifts, 0.52 eV (7%) too large. In r²SCAN, a cell of twice the area moved six shifts in three clean stacks by up to 0.04 eV (4% of a shift of 1 eV), and a 4 × 4 mesh of k-points by up to 0.01. A shift between two layers includes this model's interface dipole. Its error can only be judged from the band offsets, which have the functional's own error too. Over this study's defects the size checks average 0.02, 0.03 and 0.07 eV at charges 0, ±1 and ±2 (about 9, 3 and 6% of the initial-state changes), though far-reaching forms have none. At ±3 and ±4, where few have one, the correction for the defect's images averages 0.4 eV (25%). No higher charge has one, so those are the least sure. ", "notes": ["An unpaired electron splits the lines of the atoms that it lies on, and the values are of the mean."], "conventions": "A shift is positive where the binding energy is higher, and counts from a layer's mean line in the clean stack: W 4f and S 2p from that of the monolayer WS₂. A mean line is that of the layer's regular inner atoms, with their mean initial state and the mean screening of up to three of them. A shift's initial-state part is that of the core's Kohn–Sham level in the ground state, and its final-state part is the rest, which comes from how the hole is screened. Each binding energy is calculated as a difference from the same line in a gas, and put on an absolute scale by the measured W 4f₇/₂ at 37.92 eV in W(CO)₆ (as given in Chen, Lawrence Berkeley Laboratory preprint LBL-11443, 1980) and S 2p₃/₂ at 170.2 eV in H₂S (as given in Jolly, Lawrence Berkeley Laboratory report LBL-2565, 1974). A shift uses no measured value. The valence edge of monolayer WS₂ is the lone sheet's, at the layer's middle in the clean stack, in each functional's own bands, and a crystal's includes spin–orbit coupling. Its distance from this cell's last filled level is our DFT code's, with r²SCAN's for PBEsol. A measurement from the Fermi level is higher by that level's height over the edge. An IAO charge is an atom's charge in our DFT code's intrinsic atomic orbitals, in HSE06, without the hole. Atoms keep their numbers in the clean stack. A depth counts from the plane that divides two layers, which an interface's own atoms can lie on either side of. Interface 1 is monolayer WS₂ under amorphous HfO₂. Interface 2 is monolayer WS₂ over amorphous HfO₂. Added atoms follow the last. A change is an atom's binding energy with the defect, less its own in the clean stack. Places in Å count from the defect's centre, with z across the layers. A size check is what a cell of twice the area, relaxed again, would add to a line's initial-state part, going by the potential at that atom in our DFT code's HSE06. The values don't include it.", "mean_lines_of_the_clean_stack": [{"line": "W 4f", "layer": "monolayer WS₂", "inner_atoms": 16, "of_which_a_hole_counts_in_the_mean": 1, "shift_eV": "the zero", "W 4f₇/₂ binding energy from the valence edge of monolayer WS₂, eV": {"HSE06": 31.69, "r²SCAN": 31.62, "PBEsol": 31.61}, "standard_deviation_of_their_initial_state_shifts_in_PBEsol_eV": 0.04, "slope_of_the_layer's_initial_state_shifts_along_z_in_PBEsol_eV_per_nm": -0.07, "part of the line that is screening by the other layers, in the continuum model, eV": 0.11}, {"line": "S 2p", "layer": "monolayer WS₂", "inner_atoms": 31, "of_which_a_hole_counts_in_the_mean": 1, "shift_eV": "the zero", "S 2p₃/₂ binding energy from the valence edge of monolayer WS₂, eV": {"HSE06": 161.3, "r²SCAN": 161.44, "PBEsol": 161.71}, "standard_deviation_of_their_initial_state_shifts_in_PBEsol_eV": 0.07, "slope_of_the_layer's_initial_state_shifts_along_z_in_PBEsol_eV_per_nm": -0.07, "part of the line that is screening by the other layers, in the continuum model, eV": 0.13}], "the_same_atoms_in_the_clean_stack": [{"atom": "W17", "place": "3.1 Å into the monolayer WS₂ from interface 1", "bonds_angstrom": {"S40": 2.39, "S18": 2.395, "S7": 2.4, "S8": 2.401, "S19": 2.404, "S39": 2.405}, "iao_charge": 0.42, "W 4f shift, eV": {"HSE06": 0.0, "r²SCAN": 0.0, "PBEsol": 0.0}, "parts_of_PBEsol's_shift_eV": {"initial_state": 0.0, "final_state": 0.0}}, {"atom": "S8", "place": "1.5 Å into the monolayer WS₂ from interface 2", "bonds_angstrom": {"W20": 2.398, "W6": 2.398, "W17": 2.401}, "bond_angles_degrees": [82, 83, 83], "iao_charge": -0.2, "S 2p shift, eV": {"HSE06": -0.06, "r²SCAN": -0.05, "PBEsol": -0.05}, "parts_of_PBEsol's_shift_eV": {"initial_state": -0.04, "final_state": -0.01}}], "with_the_defect": [{"charge": "0", "net_spin_moment_mu_B": 0, "Fermi levels at which our DFT code's HSE06 has it lowest of the charges that stayed at the defect, in eV over the valence edge of monolayer WS₂ where that layer comes nearest, in a gap of 2.07 eV": [0.0, 1.52], "place": "1.5 Å into the monolayer WS₂ from interface 1", "atoms_with_a_hole": [{"atom": "W17", "which": "2.4 Å from the defect's centre", "place": "3.0 Å into the monolayer WS₂ from interface 2", "bonds_angstrom": {"S8": 2.373, "S40": 2.379, "S19": 2.392, "S18": 2.394, "S39": 2.404}, "iao_charge": 0.38, "W 4f shift, eV": {"HSE06": -0.06, "r²SCAN": -0.08, "PBEsol": -0.08}, "parts_of_PBEsol's_shift_eV": {"initial_state": 0.0, "final_state": -0.08}, "change_eV": {"HSE06": -0.05, "r²SCAN": -0.07, "PBEsol": -0.08}, "parts_of_PBEsol's_change_eV": {"initial_state": 0.0, "final_state": -0.08}, "size_check_eV": -0.01}, {"atom": "S8", "which": "3.2 Å from the defect's centre", "place": "1.4 Å into the monolayer WS₂ from interface 2", "bonds_angstrom": {"W20": 2.369, "W6": 2.37, "W17": 2.373}, "bond_angles_degrees": [80, 80, 80], "iao_charge": -0.17, "S 2p shift, eV": {"HSE06": -0.13, "r²SCAN": -0.13, "PBEsol": -0.13}, "parts_of_PBEsol's_shift_eV": {"initial_state": -0.14, "final_state": 0.01}, "change_eV": {"HSE06": -0.07, "r²SCAN": -0.07, "PBEsol": -0.08}, "parts_of_PBEsol's_change_eV": {"initial_state": -0.11, "final_state": 0.03}, "size_check_eV": 0.0}], "near_atoms_angstrom": {"W17": [1.47, -0.88, -1.62], "W20": [-0.05, 1.75, -1.62], "W6": [-1.57, -0.89, -1.62], "S18": [3.03, 0.0, -0.03], "S21": [1.5, 2.68, -0.05], "S39": [1.5, -2.68, -0.03], "S10": [-1.58, 2.67, -0.03], "S27": [-1.6, -2.69, -0.04], "S2": [-3.14, -0.02, -0.03], "S8": [-0.06, -0.01, -3.21], "O160": [-1.98, 0.66, 2.59], "O124": [0.7, -0.27, 3.62], "W32": [3.09, 1.81, -1.6], "W38": [-0.05, -3.64, -1.58], "W9": [-3.19, 1.8, -1.57], "Hf69": [-1.37, -0.85, 3.68], "O178": [-0.16, -2.55, 3.19]}, "PBEsol's initial-state changes of the near atoms' lines, with no hole, eV": {"W17 4f": 0.0, "W20 4f": 0.01, "W6 4f": 0.01, "S18 2p": 0.01, "S21 2p": 0.02, "S39 2p": 0.01, "S10 2p": 0.01, "S27 2p": 0.02, "S2 2p": 0.03, "S8 2p": -0.11, "O160 1s": -0.03, "O124 1s": -0.01, "W32 4f": 0.04, "W38 4f": 0.03, "W9 4f": 0.04, "Hf69 4f": -0.01, "O178 1s": -0.01}}, {"charge": "−1", "net_spin_moment_mu_B": 1, "hirshfeld_spins_in_dft's_HSE06": {"W6": 0.42, "W17": 0.43}, "Fermi levels at which our DFT code's HSE06 has it lowest of the charges that stayed at the defect, in eV over the valence edge of monolayer WS₂ where that layer comes nearest, in a gap of 2.07 eV": [1.53, 2.07], "place": "1.5 Å into the monolayer WS₂ from interface 1", "atoms_with_a_hole": [{"atom": "W17", "which": "2.4 Å from the defect's centre", "place": "3.0 Å into the monolayer WS₂ from interface 2", "bonds_angstrom": {"S19": 2.368, "S8": 2.379, "S18": 2.385, "S40": 2.397, "S39": 2.416}, "iao_charge": 0.33, "W 4f shift, eV": {"HSE06": -0.89, "r²SCAN": -0.85, "PBEsol": -0.79}, "parts_of_PBEsol's_shift_eV": {"initial_state": -0.72, "final_state": -0.07}, "change_eV": {"HSE06": -0.89, "r²SCAN": -0.85, "PBEsol": -0.79}, "parts_of_PBEsol's_change_eV": {"initial_state": -0.72, "final_state": -0.07}, "size_check_eV": 0.03}, {"atom": "S8", "which": "3.2 Å from the defect's centre", "place": "1.4 Å into the monolayer WS₂ from interface 2", "bonds_angstrom": {"W20": 2.369, "W6": 2.374, "W17": 2.379}, "bond_angles_degrees": [79, 79, 83], "iao_charge": -0.2, "S 2p shift, eV": {"HSE06": -0.61, "r²SCAN": -0.57, "PBEsol": -0.55}, "parts_of_PBEsol's_shift_eV": {"initial_state": -0.62, "final_state": 0.07}, "change_eV": {"HSE06": -0.55, "r²SCAN": -0.52, "PBEsol": -0.5}, "parts_of_PBEsol's_change_eV": {"initial_state": -0.59, "final_state": 0.09}, "size_check_eV": 0.01}], "near_atoms_angstrom": {"W20": [-0.07, 1.7, -1.61], "W17": [1.51, -0.86, -1.66], "W6": [-1.65, -0.86, -1.65], "S18": [3.03, 0.01, -0.03], "S21": [1.48, 2.65, -0.05], "S39": [1.49, -2.67, -0.05], "S10": [-1.61, 2.65, -0.03], "S27": [-1.63, -2.67, -0.06], "S2": [-3.18, -0.02, -0.03], "S8": [-0.08, -0.03, -3.22], "O160": [-1.97, 0.67, 2.61], "O124": [0.71, -0.27, 3.63], "W32": [3.09, 1.8, -1.61], "W38": [-0.07, -3.64, -1.58], "W9": [-3.23, 1.8, -1.58], "Hf69": [-1.37, -0.85, 3.68], "O178": [-0.16, -2.56, 3.2]}, "PBEsol's initial-state changes of the near atoms' lines, with no hole, eV": {"W20 4f": -0.47, "W17 4f": -0.72, "W6 4f": -0.68, "S18 2p": -0.36, "S21 2p": -0.35, "S39 2p": -0.39, "S10 2p": -0.36, "S27 2p": -0.37, "S2 2p": -0.35, "S8 2p": -0.59, "O160 1s": -0.09, "O124 1s": -0.08, "W32 4f": -0.3, "W38 4f": -0.29, "W9 4f": -0.3, "Hf69 4f": -0.07, "O178 1s": -0.06}}], "agreement_of_the_functionals_on_the_changes": {"margin": 0.1, "all methods": {"on_each_atom's_sign": {"agree": 2, "disagree": 0, "too_close_to_tell": 2}, "on_each_pair's_order": {"agree": 5, "disagree": 0, "too_close_to_tell": 1}}, "r²SCAN against HSE06": {"on_each_atom's_sign": {"agree": 2, "disagree": 0, "too_close_to_tell": 2}, "on_each_pair's_order": {"agree": 5, "disagree": 0, "too_close_to_tell": 1}, "mean_difference": 0.0125, "mean_absolute_difference_as_percent_of_the_mean_size": 5.8, "mean_absolute_difference_in_changes_between_atoms_as_percent_of_their_mean_size": 7.0}, "PBEsol against HSE06": {"on_each_atom's_sign": {"agree": 2, "disagree": 0, "too_close_to_tell": 2}, "on_each_pair's_order": {"agree": 5, "disagree": 0, "too_close_to_tell": 1}, "mean_difference": 0.0275, "mean_absolute_difference_as_percent_of_the_mean_size": 12.2, "mean_absolute_difference_in_changes_between_atoms_as_percent_of_their_mean_size": 15.0}}, "median minutes for one hole on 32 CPUs, with each functional starting from the last one's orbitals": {"PBEsol": 6.0, "r²SCAN": 6.9, "HSE06": 39.2}, "run_times": ["single points of the ground state in VASP, in PBEsol, then r²SCAN, then HSE06, 3 runs (197 to 198 atoms): 2,207 to 6,469 s each on 32 vCPUs (AMD EPYC, Intel Xeon).", "single points with a core hole in VASP, in PBEsol, then r²SCAN, then HSE06, 7 runs (197 to 198 atoms): 2,087 to 7,317 s each on 32 vCPUs (AMD EPYC, Intel Xeon).", "single points with a core hole in VASP, in PBEsol, then r²SCAN, 2 runs (197 atoms): 472 to 1,612 s each on 32 vCPUs (AMD EPYC, Intel Xeon)."]}